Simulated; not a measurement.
{"series": "Core levels after adsorption of BuNH2 on Si(100)", "what_changes": "how the surface is ended", "about": "These values are gathered from the members' own records, and the series may have further members that aren't given here. A pair of members is compared in the methods that have both. The methods disagree on it if two put it in opposite orders, each by more than any stated margin, and it's otherwise too close to tell if one is within that margin. Signs are counted likewise. A percentage is null where the mean size is within the margin. Agreement between methods doesn't show that they're right.", "quantities": [{"quantity": "N 1s binding energy from the clean face's vacuum level, in eV", "methods_and_checks": ["Plane-wave PAW DFT in VASP 6.6.1, as the difference of total energies with and without a core hole, corrected on a surface for the hole's periodic images. Each functional takes the same structure, which r²SCAN+rVV10 in our DFT code relaxed, mostly from a learned potential's proposal. Each element's binding energies are tied to one measured line, so the functionals' agreement on their size shows little, and it's their changes between members that test them. The runs have a frozen core, and on our test molecules r²SCAN's 2p shifts of Al, Si, P and S were on average 6 to 7% larger than all-electron PySCF's, by up to 0.6 eV, and some metals' were off by as large a share or more. A small shift whose initial- and final-state parts nearly cancel can be off by a larger one. A member with unlike atoms of an element gives the sort that its note names. Unless the quantity names an element, that atom can be of another element from one member to the next, as the one that binds comes first. Outside metals each face has its own zero, its vacuum level, so a change of binding energy between faces includes that of their potentials, and spectra wouldn't show it as it stands. Members can differ in their site and coverage, and their own records have the known errors."], "members": [{"member": "Si(100)-(2×1), with one Cl on each dimer atom", "note": "1s of N in BuNH2, bonded to 2 H and C, and to Si of the surface", "r²SCAN": 406.21, "HSE06": 406.3, "PBEsol": 406.1}, {"member": "Si(100)-(2×1), with one OH and one H on each dimer, and every OH on the same side of the row", "note": "1s of N in BuNH2 (which has no bond to the surface), bonded to 2 H and C", "r²SCAN": 403.64, "HSE06": 403.67, "PBEsol": 403.63}], "agreement": {"margin": 0.1, "all methods": {"on_each_member's_sign": {"agree": 2, "disagree": 0}, "on_each_pair's_order": {"agree": 1, "disagree": 0}}, "HSE06 against r²SCAN": {"on_each_member's_sign": {"agree": 2, "disagree": 0}, "on_each_pair's_order": {"agree": 1, "disagree": 0}, "mean_difference": 0.06, "mean_absolute_difference_as_percent_of_the_mean_size": 0.0, "mean_absolute_difference_in_changes_between_members_as_percent_of_their_mean_size": 2.3}, "PBEsol against r²SCAN": {"on_each_member's_sign": {"agree": 2, "disagree": 0}, "on_each_pair's_order": {"agree": 1, "disagree": 0}, "mean_difference": -0.06, "mean_absolute_difference_as_percent_of_the_mean_size": 0.0, "mean_absolute_difference_in_changes_between_members_as_percent_of_their_mean_size": 3.9}}}, {"quantity": "shift from free BuNH2's N bonded to 2 H and C, in eV", "methods_and_checks": ["Plane-wave PAW DFT in VASP 6.6.1, as the difference of total energies with and without a core hole, corrected on a surface for the hole's periodic images. Each functional takes the same structure, which r²SCAN+rVV10 in our DFT code relaxed, mostly from a learned potential's proposal. Each element's binding energies are tied to one measured line, so the functionals' agreement on their size shows little, and it's their changes between members that test them. The runs have a frozen core, and on our test molecules r²SCAN's 2p shifts of Al, Si, P and S were on average 6 to 7% larger than all-electron PySCF's, by up to 0.6 eV, and some metals' were off by as large a share or more. A small shift whose initial- and final-state parts nearly cancel can be off by a larger one. A member with unlike atoms of an element gives the sort that its note names. Unless the quantity names an element, that atom can be of another element from one member to the next, as the one that binds comes first. Outside metals each face has its own zero, its vacuum level, so a change of binding energy between faces includes that of their potentials, and spectra wouldn't show it as it stands. Members can differ in their site and coverage, and their own records have the known errors."], "members": [{"member": "Si(100)-(2×1), with one Cl on each dimer atom", "note": "1s of N in BuNH2, bonded to 2 H and C, and to Si of the surface; counted from free BuNH2's N bonded to 2 H and C", "r²SCAN": 1.46, "HSE06": 1.51, "PBEsol": 1.31}, {"member": "Si(100)-(2×1), with one OH and one H on each dimer, and every OH on the same side of the row", "note": "1s of N in BuNH2 (which has no bond to the surface), bonded to 2 H and C; counted from free BuNH2's N bonded to 2 H and C", "r²SCAN": -1.11, "HSE06": -1.11, "PBEsol": -1.17}], "agreement": {"margin": 0.1, "all methods": {"on_each_member's_sign": {"agree": 2, "disagree": 0}, "on_each_pair's_order": {"agree": 1, "disagree": 0}}, "HSE06 against r²SCAN": {"on_each_member's_sign": {"agree": 2, "disagree": 0}, "on_each_pair's_order": {"agree": 1, "disagree": 0}, "mean_difference": 0.025, "mean_absolute_difference_as_percent_of_the_mean_size": 1.9, "mean_absolute_difference_in_changes_between_members_as_percent_of_their_mean_size": 1.9}, "PBEsol against r²SCAN": {"on_each_member's_sign": {"agree": 2, "disagree": 0}, "on_each_pair's_order": {"agree": 1, "disagree": 0}, "mean_difference": -0.105, "mean_absolute_difference_as_percent_of_the_mean_size": 8.2, "mean_absolute_difference_in_changes_between_members_as_percent_of_their_mean_size": 3.5}}}, {"quantity": "C 1s binding energy from the clean face's vacuum level, in eV", "methods_and_checks": ["Plane-wave PAW DFT in VASP 6.6.1, as the difference of total energies with and without a core hole, corrected on a surface for the hole's periodic images. Each functional takes the same structure, which r²SCAN+rVV10 in our DFT code relaxed, mostly from a learned potential's proposal. Each element's binding energies are tied to one measured line, so the functionals' agreement on their size shows little, and it's their changes between members that test them. The runs have a frozen core, and on our test molecules r²SCAN's 2p shifts of Al, Si, P and S were on average 6 to 7% larger than all-electron PySCF's, by up to 0.6 eV, and some metals' were off by as large a share or more. A small shift whose initial- and final-state parts nearly cancel can be off by a larger one. A member with unlike atoms of an element gives the sort that its note names. Unless the quantity names an element, that atom can be of another element from one member to the next, as the one that binds comes first. Outside metals each face has its own zero, its vacuum level, so a change of binding energy between faces includes that of their potentials, and spectra wouldn't show it as it stands. Members can differ in their site and coverage, and their own records have the known errors."], "members": [{"member": "Si(100)-(2×1), with one Cl on each dimer atom", "note": "1s of C in BuNH2, bonded to 2 H, N and C", "r²SCAN": 291.61, "HSE06": 291.68, "PBEsol": 291.51}, {"member": "Si(100)-(2×1), with one OH and one H on each dimer, and every OH on the same side of the row", "note": "1s of C in BuNH2 (which has no bond to the surface), bonded to 2 H, N and C", "r²SCAN": 290.43, "HSE06": 290.46, "PBEsol": 290.42}], "agreement": {"margin": 0.1, "all methods": {"on_each_member's_sign": {"agree": 2, "disagree": 0}, "on_each_pair's_order": {"agree": 1, "disagree": 0}}, "HSE06 against r²SCAN": {"on_each_member's_sign": {"agree": 2, "disagree": 0}, "on_each_pair's_order": {"agree": 1, "disagree": 0}, "mean_difference": 0.05, "mean_absolute_difference_as_percent_of_the_mean_size": 0.0, "mean_absolute_difference_in_changes_between_members_as_percent_of_their_mean_size": 3.4}, "PBEsol against r²SCAN": {"on_each_member's_sign": {"agree": 2, "disagree": 0}, "on_each_pair's_order": {"agree": 1, "disagree": 0}, "mean_difference": -0.055, "mean_absolute_difference_as_percent_of_the_mean_size": 0.0, "mean_absolute_difference_in_changes_between_members_as_percent_of_their_mean_size": 7.6}}}, {"quantity": "shift from free BuNH2's C bonded to 2 H, N and C, in eV", "methods_and_checks": ["Plane-wave PAW DFT in VASP 6.6.1, as the difference of total energies with and without a core hole, corrected on a surface for the hole's periodic images. Each functional takes the same structure, which r²SCAN+rVV10 in our DFT code relaxed, mostly from a learned potential's proposal. Each element's binding energies are tied to one measured line, so the functionals' agreement on their size shows little, and it's their changes between members that test them. The runs have a frozen core, and on our test molecules r²SCAN's 2p shifts of Al, Si, P and S were on average 6 to 7% larger than all-electron PySCF's, by up to 0.6 eV, and some metals' were off by as large a share or more. A small shift whose initial- and final-state parts nearly cancel can be off by a larger one. A member with unlike atoms of an element gives the sort that its note names. Unless the quantity names an element, that atom can be of another element from one member to the next, as the one that binds comes first. Outside metals each face has its own zero, its vacuum level, so a change of binding energy between faces includes that of their potentials, and spectra wouldn't show it as it stands. Members can differ in their site and coverage, and their own records have the known errors."], "members": [{"member": "Si(100)-(2×1), with one Cl on each dimer atom", "note": "1s of C in BuNH2, bonded to 2 H, N and C; counted from free BuNH2's C bonded to 2 H, N and C", "r²SCAN": 0.34, "HSE06": 0.39, "PBEsol": 0.21}, {"member": "Si(100)-(2×1), with one OH and one H on each dimer, and every OH on the same side of the row", "note": "1s of C in BuNH2 (which has no bond to the surface), bonded to 2 H, N and C; counted from free BuNH2's C bonded to 2 H, N and C", "r²SCAN": -0.84, "HSE06": -0.83, "PBEsol": -0.89}], "agreement": {"margin": 0.1, "all methods": {"on_each_member's_sign": {"agree": 2, "disagree": 0}, "on_each_pair's_order": {"agree": 1, "disagree": 0}}, "HSE06 against r²SCAN": {"on_each_member's_sign": {"agree": 2, "disagree": 0}, "on_each_pair's_order": {"agree": 1, "disagree": 0}, "mean_difference": 0.03, "mean_absolute_difference_as_percent_of_the_mean_size": 5.1, "mean_absolute_difference_in_changes_between_members_as_percent_of_their_mean_size": 3.4}, "PBEsol against r²SCAN": {"on_each_member's_sign": {"agree": 2, "disagree": 0}, "on_each_pair's_order": {"agree": 1, "disagree": 0}, "mean_difference": -0.09, "mean_absolute_difference_as_percent_of_the_mean_size": 15.3, "mean_absolute_difference_in_changes_between_members_as_percent_of_their_mean_size": 6.8}}}, {"quantity": "shift from free BuNH2's C bonded to 2 H and 2 C, in eV", "methods_and_checks": ["Plane-wave PAW DFT in VASP 6.6.1, as the difference of total energies with and without a core hole, corrected on a surface for the hole's periodic images. Each functional takes the same structure, which r²SCAN+rVV10 in our DFT code relaxed, mostly from a learned potential's proposal. Each element's binding energies are tied to one measured line, so the functionals' agreement on their size shows little, and it's their changes between members that test them. The runs have a frozen core, and on our test molecules r²SCAN's 2p shifts of Al, Si, P and S were on average 6 to 7% larger than all-electron PySCF's, by up to 0.6 eV, and some metals' were off by as large a share or more. A small shift whose initial- and final-state parts nearly cancel can be off by a larger one. A member with unlike atoms of an element gives the sort that its note names. Unless the quantity names an element, that atom can be of another element from one member to the next, as the one that binds comes first. Outside metals each face has its own zero, its vacuum level, so a change of binding energy between faces includes that of their potentials, and spectra wouldn't show it as it stands. Members can differ in their site and coverage, and their own records have the known errors."], "members": [{"member": "Si(100)-(2×1), with one Cl on each dimer atom", "note": "1s of C in BuNH2, bonded to 2 H and 2 C; counted from free BuNH2's C bonded to 2 H and 2 C (the one at 290.58 eV in r²SCAN, 1.52 and 1.52 Å from its heavy neighbours). Of its like atoms that share a line, only the one with the hole gives the shift. They differ in the gas, so a step to another member can include a change of atom.", "r²SCAN": 0.26, "HSE06": 0.26, "PBEsol": 0.17}, {"member": "Si(100)-(2×1), with one OH and one H on each dimer, and every OH on the same side of the row", "note": "1s of C in BuNH2 (which has no bond to the surface), bonded to 2 H and 2 C; counted from free BuNH2's C bonded to 2 H and 2 C (the one at 290.58 eV in r²SCAN, 1.52 and 1.52 Å from its heavy neighbours). Of its like atoms that share a line, only the one with the hole gives the shift. They differ in the gas, so a step to another member can include a change of atom.", "r²SCAN": -1.07, "HSE06": -1.06, "PBEsol": -1.11}], "agreement": {"margin": 0.1, "all methods": {"on_each_member's_sign": {"agree": 2, "disagree": 0}, "on_each_pair's_order": {"agree": 1, "disagree": 0}}, "HSE06 against r²SCAN": {"on_each_member's_sign": {"agree": 2, "disagree": 0}, "on_each_pair's_order": {"agree": 1, "disagree": 0}, "mean_difference": 0.005, "mean_absolute_difference_as_percent_of_the_mean_size": 0.8, "mean_absolute_difference_in_changes_between_members_as_percent_of_their_mean_size": 0.8}, "PBEsol against r²SCAN": {"on_each_member's_sign": {"agree": 2, "disagree": 0}, "on_each_pair's_order": {"agree": 1, "disagree": 0}, "mean_difference": -0.065, "mean_absolute_difference_as_percent_of_the_mean_size": 9.8, "mean_absolute_difference_in_changes_between_members_as_percent_of_their_mean_size": 3.8}}}, {"quantity": "shift from free BuNH2's C bonded to 3 H and C, in eV", "methods_and_checks": ["Plane-wave PAW DFT in VASP 6.6.1, as the difference of total energies with and without a core hole, corrected on a surface for the hole's periodic images. Each functional takes the same structure, which r²SCAN+rVV10 in our DFT code relaxed, mostly from a learned potential's proposal. Each element's binding energies are tied to one measured line, so the functionals' agreement on their size shows little, and it's their changes between members that test them. The runs have a frozen core, and on our test molecules r²SCAN's 2p shifts of Al, Si, P and S were on average 6 to 7% larger than all-electron PySCF's, by up to 0.6 eV, and some metals' were off by as large a share or more. A small shift whose initial- and final-state parts nearly cancel can be off by a larger one. A member with unlike atoms of an element gives the sort that its note names. Unless the quantity names an element, that atom can be of another element from one member to the next, as the one that binds comes first. Outside metals each face has its own zero, its vacuum level, so a change of binding energy between faces includes that of their potentials, and spectra wouldn't show it as it stands. Members can differ in their site and coverage, and their own records have the known errors."], "members": [{"member": "Si(100)-(2×1), with one Cl on each dimer atom", "note": "1s of C in BuNH2, bonded to 3 H and C; counted from free BuNH2's C bonded to 3 H and C", "r²SCAN": -0.11, "HSE06": -0.11, "PBEsol": -0.2}, {"member": "Si(100)-(2×1), with one OH and one H on each dimer, and every OH on the same side of the row", "note": "1s of C in BuNH2 (which has no bond to the surface), bonded to 3 H and C; counted from free BuNH2's C bonded to 3 H and C", "r²SCAN": -1.08, "HSE06": -1.07, "PBEsol": -1.12}], "agreement": {"margin": 0.1, "all methods": {"on_each_member's_sign": {"agree": 2, "disagree": 0}, "on_each_pair's_order": {"agree": 1, "disagree": 0}}, "HSE06 against r²SCAN": {"on_each_member's_sign": {"agree": 2, "disagree": 0}, "on_each_pair's_order": {"agree": 1, "disagree": 0}, "mean_difference": 0.005, "mean_absolute_difference_as_percent_of_the_mean_size": 0.8, "mean_absolute_difference_in_changes_between_members_as_percent_of_their_mean_size": 1.0}, "PBEsol against r²SCAN": {"on_each_member's_sign": {"agree": 2, "disagree": 0}, "on_each_pair's_order": {"agree": 1, "disagree": 0}, "mean_difference": -0.065, "mean_absolute_difference_as_percent_of_the_mean_size": 10.9, "mean_absolute_difference_in_changes_between_members_as_percent_of_their_mean_size": 5.2}}}]}